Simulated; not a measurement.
{"material": "amorphous SiO₂/largely crystalline HfO₂ with an oxide layer of 75% Zr and 25% Hg", "family": "dipole layers between amorphous silica and largely crystalline hafnia", "design": {"dopant": "Zr", "codopant": "Hg", "share": 25}, "added_cations_1e14_per_cm2": {"Hg": 1.81, "Zr": 5.44}, "method": "Learned potentials made this structure. NEP89 quenched the two films, and PET-MAD relaxed them, and then, with every mass set to 25 u, melted the middle of the stack at 5000 K, held it at 3200 K for 4.5 ps, cooled it to 1400 K in 9 ps and then to 100 K, and relaxed it. r²SCAN at 500 eV (PAW, Γ point, dipole correction) then relaxed it for up to 12 steps, towards 0.12 eV/Å. Atoms tagged 0 stayed where the potentials put them, and those tagged 2 moved as one body. The undoped stacks' and crystalline oxides' values were calculated beforehand in the DFT code, with the same PAW files. A threshold shift is the vacuum step of a blank, which is the same stack with a layer of HfO₂, less this stack's.", "check_against_measurements": "This method missed its check: for six elements, differences between mean shifts were 0.32 V off, where 0.25 was allowed and predicting no change gives 0.44. That supports a large change's direction, and not its size. The other quantities are unchecked. No measured shift was compared for Hg. No measured shift was compared for Zr.", "limits": "There is no silicon channel, gate metal or fixed charge, and the layer was put at the interface by hand. The potentials have no explicit long-range electrostatics. PET-MAD's energies favour large dipoles more than r²SCAN's do, so it probably exaggerates differences between layers. The slab's free faces can set its gap. The melt's height is fixed by an assumed volume for each oxide, which the added thickness mostly repeats.", "note": "This is one small glass. Its step scatters from glass to glass by 0.6 to 1.2 V, depending on the layer, so only the mean of many is a prediction. A state's shares are as the DFT code divides it among the atoms, and another division would give other shares.", "zero_of_the_shifts": "The blank only adds HfO₂ to HfO₂, which should shift nothing, yet its vacuum step lies 0.26 ± 0.05 V from that of the stack with no layer, for an unknown cause. So the zero of these shifts is unsure by about that much, and those from the blank were mostly more negative than the measured ones.", "threshold_shift_of_all_cells_V": {"mean": -0.465, "standard_error": 0.078, "cells": 104, "mean_from_the_stack_with_no_layer": -0.166}, "r2SCAN": {"vacuum_step_hafnia_less_silica_eV": -0.464, "slab_gap_eV": 3.4, "highest_filled_state_shares": {"O": 0.94, "Si": 0.0, "Hf": 0.04, "Hg": 0.02, "Zr": 0.0}, "lowest_empty_state_shares": {"O": 0.46, "Si": 0.0, "Hf": 0.08, "Hg": 0.37, "Zr": 0.08}, "threshold_shift_V": -1.366, "largest_force_left_eV_per_angstrom": 0.307, "dopants": {"Hg": {"effective_coordination_number": 3.47, "oxygen_bond_angstrom": 2.145, "share_of_its_oxygens_on_Si": 0.0, "share_of_its_oxygens_on_Hf": 1.0}, "Zr": {"effective_coordination_number": 4.83, "oxygen_bond_angstrom": 2.044, "share_of_its_oxygens_on_Si": 0.3, "share_of_its_oxygens_on_Hf": 0.57}}, "Si_O_Si_bridges": 42, "oxygens_on_one_Si": 12, "O_O_bonds": 0}, "structure_from_the_learned_potentials": {"cell_angstrom": [10.5, 10.5, 29.0], "elements": "O O Si O O Si O O O O Si Si O Si O O Si Si Si O Si O O O Si Si O O O O Si Si O O O O Si O O O O O Si O Si Si O Si O O O O Si O O O O O O O O Si O Si Si Si O O Si O O O O O Hf O O O O O O Hf Hf Hf Hf O Hf Hf O O O O O O O Hf O Hf O O O O O O Hf O Hf Hf O O Hf O Hf O O O O O Hf Hf Hf O O Hf O O O Hf O O O Hf Hf O O Hf O O O O Hf Hf O O O O O O Hg Zr Zr O O O O O Zr Zr O Zr O Zr O Hg O O", "tags": "1001110011011110011100101001010001101000000101000011000101100111111101012112212121111221111122222121122112221122212211111111222211122122121122221111111111111111111111", "positions_angstrom": [[5.88, 3.634, 10.742], [4.109, 6.675, 7.357], [1.584, 4.051, 7.88], [8.738, 0.449, 15.024], [7.135, 5.995, 13.304], [2.47, 5.509, 10.293], [2.352, 7.379, 5.604], [8.678, 5.124, 7.497], [3.69, 1.889, 10.063], [8.564, 3.396, 9.526], [1.629, 8.667, 6.325], [0.886, 9.168, 12.447], [9.901, 9.268, 13.185], [2.058, 8.483, 9.58], [7.788, 1.376, 11.111], [1.655, 8.47, 7.951], [7.398, 9.168, 8.413], [9.412, 9.501, 14.73], [8.736, 2.657, 10.955], [1.888, 5.431, 11.77], [3.836, 0.393, 6.182], [2.869, 3.189, 7.412], [5.27, 7.954, 13.505], [0.127, 3.354, 7.716], [5.54, 6.418, 13.024], [7.943, 5.652, 6.133], [7.91, 9.407, 5.313], [1.728, 8.364, 13.604], [6.96, 10.434, 7.493], [3.12, 9.718, 9.775], [5.672, 6.67, 7.777], [6.789, 10.482, 5.872], [5.194, 10.15, 5.632], [1.006, 8.586, 10.866], [6.619, 9.86, 12.294], [5.534, 3.272, 6.539], [5.447, 9.59, 13.405], [0.074, 8.82, 5.837], [6.182, 8.06, 8.473], [6.534, 6.389, 6.446], [7.602, 4.289, 5.261], [2.514, 9.981, 5.93], [3.943, 3.288, 6.183], [5.574, 0.228, 9.998], [9.007, 8.393, 6.039], [6.937, 0.028, 10.865], [3.984, 0.674, 7.788], [2.973, 6.073, 6.351], [8.116, 2.613, 7.164], [3.692, 1.853, 5.428], [7.611, 5.691, 10.729], [1.416, 4.574, 9.439], [9.042, 3.619, 8.012], [3.614, 4.779, 5.529], [7.008, 1.477, 5.228], [5.271, 6.226, 11.421], [8.846, 6.849, 5.486], [2.731, 7.007, 9.772], [8.431, 3.741, 12.185], [8.65, 8.45, 7.638], [5.913, 5.393, 8.745], [4.094, 0.459, 9.382], [10.335, 2.536, 11.129], [8.19, 5.395, 12.214], [4.293, 3.212, 10.827], [6.084, 5.241, 10.356], [9.691, 5.857, 12.498], [3.773, 4.573, 10.097], [7.038, 2.917, 5.998], [7.832, 9.572, 9.904], [1.665, 5.462, 7.102], [3.77, 2.975, 12.318], [0.529, 5.98, 23.766], [1.572, 2.464, 19.933], [2.713, 4.288, 19.597], [8.17, 7.721, 21.757], [5.449, 0.726, 21.952], [4.128, 10.392, 12.928], [8.214, 2.47, 23.711], [3.931, 9.46, 20.163], [0.524, 2.48, 23.771], [1.91, 8.096, 15.606], [2.74, 7.752, 19.546], [0.082, 5.859, 18.229], [5.408, 5.938, 18.409], [0.522, 9.483, 23.772], [6.922, 4.221, 23.338], [7.934, 7.773, 19.659], [1.328, 4.179, 18.004], [4.079, 2.531, 20.082], [1.293, 7.738, 17.741], [6.619, 4.167, 18.11], [8.17, 4.219, 21.753], [8.214, 9.466, 23.717], [5.449, 4.226, 21.948], [1.672, 7.731, 23.343], [0.199, 0.728, 21.955], [2.762, 0.693, 19.701], [2.92, 7.737, 21.756], [6.9, 9.545, 19.664], [4.223, 0.764, 18.259], [8.169, 0.718, 21.759], [5.449, 7.729, 21.95], [9.367, 2.432, 20.121], [0.326, 4.245, 12.067], [0.197, 7.731, 21.956], [4.334, 2.476, 22.238], [6.92, 7.721, 23.341], [0.12, 9.268, 15.879], [6.23, 5.793, 16.201], [1.67, 0.731, 23.346], [8.219, 5.965, 23.712], [9.585, 2.475, 22.24], [6.852, 2.391, 19.916], [5.773, 2.474, 23.766], [2.965, 9.482, 23.716], [4.121, 4.275, 18.085], [1.656, 1.062, 17.739], [7.97, 4.201, 19.657], [0.022, 9.406, 18.189], [0.174, 2.5, 18.516], [9.56, 0.742, 18.135], [6.966, 3.063, 14.84], [8.025, 0.716, 19.568], [2.92, 4.229, 21.752], [2.97, 5.981, 23.707], [2.967, 2.484, 23.714], [9.587, 5.975, 22.24], [4.867, 2.342, 16.278], [9.389, 9.436, 20.029], [4.067, 7.479, 18.079], [9.583, 9.478, 22.243], [6.918, 0.721, 23.343], [6.814, 5.985, 19.894], [5.776, 5.974, 23.762], [4.337, 5.978, 22.234], [9.36, 5.992, 19.965], [0.199, 4.226, 21.954], [4.096, 5.938, 20.099], [1.522, 9.546, 19.527], [1.674, 4.228, 23.341], [4.332, 9.478, 22.241], [5.772, 9.474, 23.769], [2.92, 0.735, 21.759], [9.213, 7.826, 18.03], [9.712, 5.966, 16.35], [6.776, 7.52, 17.896], [6.923, 1.116, 17.65], [1.832, 4.801, 14.74], [5.483, 4.19, 15.362], [3.201, 0.894, 16.423], [2.622, 6.282, 15.745], [1.004, 3.367, 13.626], [5.864, 10.294, 14.829], [3.221, 9.466, 16.083], [1.341, 0.209, 12.258], [7.014, 1.223, 15.623], [2.767, 1.332, 12.931], [1.586, 6.043, 19.709], [8.022, 6.915, 16.311], [4.738, 5.282, 13.856], [5.405, 2.541, 18.464], [8.266, 8.39, 15.081], [5.338, 9.333, 18.033], [9.362, 4.077, 18.208], [2.512, 1.662, 14.807]]}, "structure_after_r2SCAN": {"cell_angstrom": [10.5, 10.5, 29.0], "elements": "O O Si O O Si O O O O Si Si O Si O O Si Si Si O Si O O O Si Si O O O O Si Si O O O O Si O O O O O Si O Si Si O Si O O O O Si O O O O O O O O Si O Si Si Si O O Si O O O O O Hf O O O O O O Hf Hf Hf Hf O Hf Hf O O O O O O O Hf O Hf O O O O O O Hf O Hf Hf O O Hf O Hf O O O O O Hf Hf Hf O O Hf O O O Hf O O O Hf Hf O O Hf O O O O Hf Hf O O O O O O Hg Zr Zr O O O O O Zr Zr O Zr O Zr O Hg O O", "tags": "1001110011011110011100101001010001101000000101000011000101100111111101012112212121111221111122222121122112221122212211111111222211122122121122221111111111111111111111", "positions_angstrom": [[6.025, 3.59, 10.67], [4.109, 6.675, 7.357], [1.584, 4.051, 7.88], [9.241, 0.316, 14.735], [7.449, 6.059, 13.132], [2.634, 5.469, 10.286], [2.352, 7.379, 5.604], [8.678, 5.124, 7.497], [3.758, 1.852, 10.055], [8.564, 3.354, 9.502], [1.629, 8.667, 6.325], [1.183, 9.011, 12.296], [10.206, 9.051, 12.988], [2.192, 8.419, 9.505], [7.842, 1.343, 11.144], [1.655, 8.47, 7.951], [7.398, 9.168, 8.413], [9.844, 9.33, 14.548], [8.83, 2.573, 10.889], [2.103, 5.344, 11.769], [3.836, 0.393, 6.182], [2.869, 3.189, 7.412], [5.435, 7.869, 13.477], [0.127, 3.354, 7.716], [5.808, 6.356, 12.988], [7.943, 5.652, 6.133], [7.91, 9.407, 5.313], [2.072, 8.092, 13.298], [6.96, 10.434, 7.493], [3.278, 9.62, 9.728], [5.672, 6.67, 7.777], [6.789, 10.482, 5.872], [5.194, 10.15, 5.632], [1.116, 8.519, 10.715], [6.643, 9.84, 12.285], [5.534, 3.272, 6.539], [5.591, 9.507, 13.499], [0.074, 8.82, 5.837], [6.182, 8.06, 8.473], [6.534, 6.389, 6.446], [7.602, 4.289, 5.261], [2.514, 9.981, 5.93], [3.943, 3.288, 6.183], [5.647, 0.231, 9.978], [9.007, 8.393, 6.039], [6.986, 0.002, 10.868], [3.984, 0.674, 7.788], [2.973, 6.073, 6.351], [8.116, 2.613, 7.164], [3.692, 1.853, 5.428], [7.774, 5.647, 10.581], [1.469, 4.548, 9.483], [9.042, 3.619, 8.012], [3.614, 4.779, 5.529], [7.008, 1.477, 5.228], [5.441, 6.165, 11.397], [8.846, 6.849, 5.486], [2.87, 6.939, 9.7], [8.672, 3.729, 12.074], [8.65, 8.45, 7.638], [5.913, 5.393, 8.745], [4.159, 0.428, 9.371], [10.424, 2.378, 10.909], [8.442, 5.396, 12.035], [4.452, 3.142, 10.809], [6.228, 5.199, 10.317], [9.973, 5.794, 12.216], [3.868, 4.467, 10.058], [7.038, 2.917, 5.998], [7.872, 9.552, 9.897], [1.665, 5.462, 7.102], [4.062, 2.868, 12.33], [1.332, 5.683, 23.377], [2.354, 2.168, 19.523], [3.488, 3.985, 19.184], [8.972, 7.424, 21.368], [6.252, 0.429, 21.564], [4.278, 10.456, 13.332], [9.016, 2.172, 23.323], [4.723, 9.166, 19.763], [1.327, 2.183, 23.382], [2.316, 7.746, 15.278], [3.473, 7.472, 19.183], [0.869, 5.56, 17.83], [6.172, 5.686, 18.101], [1.325, 9.186, 23.384], [7.724, 3.924, 22.95], [8.699, 7.522, 19.311], [2.1, 3.87, 17.612], [4.848, 2.247, 19.674], [1.967, 7.485, 17.433], [7.359, 3.882, 17.777], [8.972, 3.921, 21.365], [9.016, 9.169, 23.329], [6.251, 3.929, 21.56], [2.474, 7.434, 22.955], [1.002, 0.431, 21.566], [3.508, 0.358, 19.302], [3.722, 7.44, 21.368], [7.674, 9.298, 19.308], [4.94, 0.437, 17.821], [8.972, 0.42, 21.37], [6.251, 7.432, 21.562], [10.159, 2.17, 19.724], [0.517, 4.114, 11.757], [1.0, 7.433, 21.568], [5.136, 2.179, 21.849], [7.723, 7.424, 22.953], [0.613, 9.039, 15.59], [6.918, 5.583, 15.953], [2.472, 0.434, 22.958], [9.021, 5.668, 23.323], [10.387, 2.178, 21.852], [7.611, 2.118, 19.572], [6.575, 2.177, 23.377], [3.768, 9.185, 23.328], [4.888, 4.029, 17.582], [2.375, 0.591, 17.433], [8.767, 3.92, 19.266], [0.77, 9.174, 17.888], [0.958, 2.187, 18.11], [10.267, 0.472, 17.77], [7.476, 2.996, 14.624], [8.775, 0.461, 19.218], [3.723, 3.932, 21.364], [3.773, 5.684, 23.318], [3.77, 2.187, 23.326], [10.389, 5.678, 21.851], [5.531, 2.03, 15.945], [10.167, 9.159, 19.676], [4.784, 7.175, 17.731], [10.385, 9.18, 21.855], [7.721, 0.424, 22.955], [7.627, 5.707, 19.534], [6.579, 5.677, 23.374], [5.14, 5.68, 21.846], [10.166, 5.686, 19.567], [1.001, 3.928, 21.566], [4.88, 5.587, 19.728], [2.272, 9.221, 19.259], [2.477, 3.931, 22.953], [5.135, 9.181, 21.853], [6.574, 9.177, 23.381], [3.722, 0.438, 21.371], [9.913, 7.574, 17.673], [10.487, 5.822, 15.935], [7.468, 7.299, 17.614], [7.647, 0.918, 17.308], [2.154, 4.446, 14.463], [5.944, 4.023, 15.271], [3.959, 0.486, 15.968], [2.956, 5.904, 15.481], [1.316, 3.071, 13.203], [6.215, 10.082, 14.909], [3.667, 9.068, 15.696], [1.67, 0.055, 12.221], [7.53, 1.126, 15.329], [2.817, 1.412, 13.023], [2.374, 5.726, 19.305], [8.715, 6.682, 16.035], [5.137, 5.15, 13.817], [6.155, 2.254, 18.115], [8.672, 8.266, 14.931], [6.082, 9.055, 17.644], [10.126, 3.791, 17.772], [2.758, 1.68, 14.942]]}, "run_times": ["melt and quench of 2 cells with the learned potential PET-MAD, 64 runs (166 atoms): 2,075 to 6,027 s each on 4 vCPUs (AMD EPYC, Intel Xeon).", "r²SCAN relaxation, 120 runs (166 atoms): 161 to 1,134 s each on 16 vCPUs (AMD EPYC, Intel Xeon).", "HSE06 single point, 3 runs (166 atoms): 475 to 554 s each on 16 vCPUs (AMD EPYC)."]}